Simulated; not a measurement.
{"formula": "VB2", "space_group": "P6/mmm", "property": "the elastic constants, and the bulk, shear and Young's moduli", "method": {"name": "small strains, starting from the crystal as relaxed in r²SCAN+D3", "program": "our DFT code", "run_in": "r²SCAN+D3", "as_run": ["Our DFT code strained the relaxed crystal, in r²SCAN+D3."], "in_general": "The cell is strained slightly along each independent direction, its atoms are relaxed, and the elastic constants are read from the stresses, in the ground state's own method and magnetic order. The moduli are Hill's means for a dense polycrystal at 0 K. They say how a perfect crystal gives at first, and nothing of when it yields or breaks. Our DFT code, VASP or ABINIT gives the forces and stresses, and our own scripts fit the constants to them. Outside our DFT code they also relax the atoms, and they correct VASP's stress for its cutoff."}, "notes": ["Our DFT code strained the relaxed crystal, in r²SCAN+D3."], "structure": {"cell": {"a": 2.973, "c": 2.994}, "sites": [["V", "1a", 0, 0, 0], ["B", "2d", "1/3", "2/3", 0.5]], "relaxed_in": "r²SCAN+D3", "starting_structure": "a measured one from the Crystallography Open Database"}, "values": {"bulk_modulus_in_GPa": 305, "shear_modulus_in_GPa": 267, "Young's_modulus_in_GPa": 620}, "notes_on_the_results": {"notes": ["Elastic constants in GPa (atoms relaxed under strains of about 2%, x along a and y in the plane of a and b): C₁₁ = 740, C₁₂ = 124, C₁₃ = 129, C₃₃ = 531, C₄₄ = 248.", "A polycrystal, by Hill's mean: bulk modulus 305 GPa, shear modulus 267 GPa, Young's modulus 620 GPa, Poisson's ratio 0.16."]}, "run_times": {"this_calculation": ["Our DFT code, r²SCAN+D3 relaxation in a fixed cell for the elastic constants, 4 runs (3 atoms, 25×25×25 k-mesh): from 3 s (1 step) to 23 s (3 steps) on 16 vCPUs (AMD EPYC), summing to 47 s."]}}